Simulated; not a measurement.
{"formula": "Sr2LaSbO6", "space_group": "P2_1/c", "property": "Seebeck coefficient against doping and temperature", "of": {"carriers": "holes"}, "method": {"name": "Boltzmann equation at a constant relaxation time, on HSE06's bands with spin–orbit coupling, as our own script fitted them to its levels and r²SCAN's", "program": "The DFT code and BoltzTraP2 26.3.1", "known_error": "In our only tests with gaps over 1 eV in r²SCAN, on three oxides and TiCoSb, whose gaps reach 2.2 eV, it fell short of all 14 measured coefficients, typically by a third. Our checks add no k-points between the lines that a note describes, so a value can occasionally be off by several times what they show, above all where many bands cross near an edge, as in a supercell."}, "notes": ["Each mass is that of one parabolic band with as many holes and the same conductivity or Seebeck coefficient.", "The values without an axis are for grains of all orientations side by side. In so low a symmetry the axes are the conductivity's principal ones, which are found anew at each doping and temperature.", "While one sign of carrier conducts, the coefficient depends on how the relaxation time changes with energy, and not on its length. The second set of values has scattering in proportion to the density of states, which in doped crystals missed measurements by more, nearly always falling short, and sometimes had the wrong sign.", "Doping only moves the Fermi level in the static crystal's bands, which is crude at 10²¹ per cm³. Phonon drag and polarons are left out, and whether the crystal can be so doped or so heated isn't calculated.", "The remaining notes are on the crystal's structure and ground state.", "The gap in r²SCAN is typically 20 to 30% too narrow, by our tests."], "caution": "Some of these results are doubtful; see the notes after them.", "structure": {"cell": {"a": 5.907, "b": 6.055, "c": 10.266, "beta": 124.69}, "sites": [["Sr", "4e", 0.2618, 0.0444, 0.7492], ["La", "2a", 0, 0, 0], ["Sb", "2d", 0.5, 0, 0.5], ["O", "4e", 0.1792, 0.0369, 0.2742], ["O", "4e", 0.2745, 0.6859, 0.0463], ["O", "4e", 0.3758, 0.229, 0.0557]], "relaxed_in": "r²SCAN", "starting_structure": "a calculated one from the Materials Project"}, "values": {"net_doping_per_cm3": [1e+18, 1e+19, 1e+20, 1e+21], "seebeck_coefficient_microvolt_per_K": {"300 K": [711, 512, 317, 134], "600 K": [792, 594, 396, 202], "900 K": [841, 642, 444, 249]}, "seebeck_coefficient_with_scattering_by_density_of_states_microvolt_per_K": {"300 K": [617, 420, 229, 78], "600 K": [732, 534, 337, 153], "900 K": [793, 594, 397, 205]}, "seebeck_coefficient_by_axis_microvolt_per_K": {"best conducting": {"300 K": [702, 504, 308, 121], "600 K": [777, 578, 380, 186], "900 K": [820, 622, 424, 228]}, "second": {"300 K": [733, 535, 340, 161], "600 K": [816, 618, 420, 225], "900 K": [862, 664, 466, 270]}, "third": {"300 K": [714, 516, 322, 145], "600 K": [806, 607, 410, 217], "900 K": [863, 664, 466, 272]}}, "conductivity_over_relaxation_time_1e18_per_ohm_m_s": {"300 K": [0.0078, 0.077, 0.76, 6.3], "600 K": [0.0049, 0.049, 0.48, 4.4], "900 K": [0.0037, 0.037, 0.36, 3.4]}, "conductivity_over_relaxation_time_by_axis_1e18_per_ohm_m_s": {"best conducting": {"300 K": [0.014, 0.14, 1.4, 11], "600 K": [0.0082, 0.082, 0.81, 7.1], "900 K": [0.0057, 0.057, 0.56, 5.1]}, "second": {"300 K": [0.0046, 0.046, 0.46, 4.2], "600 K": [0.0036, 0.036, 0.35, 3.3], "900 K": [0.003, 0.03, 0.3, 2.8]}, "third": {"300 K": [0.0043, 0.043, 0.42, 3.6], "600 K": [0.0029, 0.029, 0.29, 2.7], "900 K": [0.0024, 0.024, 0.24, 2.3]}}, "fermi_level_below_the_valence_band_top_eV": {"300 K": [-0.14, -0.09, -0.02, 0.05], "600 K": [-0.36, -0.24, -0.12, 0.0], "900 K": [-0.6, -0.42, -0.24, -0.06]}, "conductivity_mass_in_electron_masses": {"300 K": [3.6, 3.6, 3.7, 4.5], "600 K": [5.7, 5.8, 5.8, 6.5], "900 K": [7.7, 7.7, 7.7, 8.2]}, "seebeck_mass_in_electron_masses": {"300 K": [5.4, 5.4, 5.4, 5.2], "600 K": [5.0, 5.0, 5.0, 4.9], "900 K": [4.9, 4.9, 4.9, 4.9]}, "highest_power_factor_over_relaxation_time_1e10_W_per_m_K2_s": {"300 K": 12, "600 K": 18, "900 K": 21}, "doping_at_that_power_factor_per_cm3": {"300 K": 6e+20, "600 K": 1e+21, "900 K": 1e+21}, "seebeck_coefficient_at_that_power_factor_microvolt_per_K": {"300 K": 175, "600 K": 202, "900 K": 249}, "gap_of_these_bands_eV": 5.51}, "ground_state": {"method": "r²SCAN", "program": "dft", "energy_above_hull_meV_per_atom": 0, "magnetic_order": "none"}, "notes_on_the_results": {"notes": ["The bands are r²SCAN's, corrected by a fit to HSE06's own levels at 38 k-points. Near the edges the fit misses a point that is left out of it by about 4 meV, on average.", "The bands have a gap of 5.51 eV, against a gap of 4.49 eV in r²SCAN with spin–orbit coupling. HSE06 places f bands only roughly, so these results would be unreliable if the narrow f bands of La lay near a band edge, which this calculation doesn't tell.", "Within 0.3 eV of their top, the valence bands have maxima at the zone-boundary point k = (0.5, 0, 0) (one valley), at the zone-boundary point k = (0, 0.5, 0.5) (one valley, 0.02 eV lower), at the zone-boundary point k = (0, 0.5, 0.5) (one valley, 0.07 eV lower), at the zone-boundary point k = (0, 0.5, 0.5) (one valley, 0.18 eV lower) and further off at other points. Here k is in the reciprocal axes of the conventional cell. Valleys with a barrier of under 15 meV between them count as one. Where two bands cross, the interpolation can make the crossing look like a valley.", "The sums count the calculated bands' states within 1.2 eV of the band edges, with BoltzTraP2's limit on the Fermi function's argument (fd._FD_XMAX) set to 60. For the second set, our script finds the mean squared velocity at each energy in bins of 0.005 meV, on up to eight randomly shifted k-meshes.", "BoltzTraP2 interpolated the bands from 1,279 k-points that symmetry leaves distinct, and misses further points near the edges by about 1 meV. The crystal's lattice planes lie up to 8.4 Å apart, so each k-point near a band edge was put on a line of 16 across the zone, at right angles to those planes. As a check, the sums were repeated with lines of half as many, and with a Fourier series that is smoother from one line to the next, each time with other random shifts. That changes the given tables of Seebeck coefficients and conductivities by 1% or less, with a coefficient's size taken as at least 86 μV/K and at most 500.", "The highest power factor is sought among the dopings of 10¹⁷ to 10²¹ per cm³ that give the coefficient the carriers' own sign, and leave the Fermi level within 0.5 eV of the gap. At 600 and 900 K it is still rising at one of those limits.", "The remaining notes are on the crystal's structure and ground state.", "Learned potentials relaxed some other structures of this formula and put them higher, and DFT didn't calculate them, so one may still be lower."]}, "run_times": {"this_property": ["r²SCAN+SOC single point with band energies, 20 runs (20 atoms, 36 k-points): from 15 s (bands at 8 k-points) to 1.7 min (bands at 83 k-points) on 16 vCPUs, summing to 20 min.", "Gaussian-process model of a hybrid's correction to the bands, 3 runs: 1 to 2 s each on 4 vCPUs (Intel Xeon), summing to 5 s.", "HSE06+SOC single point with band energies, 3 runs (20 atoms, 18 k-points, light settings): from 2.0 min (bands at 9 k-points) to 2.2 min (bands at 12 k-points) on 32 vCPUs (AMD EPYC), summing to 6.4 min.", "BoltzTraP2, band interpolation and Boltzmann transport, 3 runs (20 atoms, 19 bands): from 21 s (650 irreducible k-points) to 24 s (1,279 irreducible k-points) on 4 vCPUs (AMD EPYC), summing to 68 s.", "BoltzTraP2, band interpolation and search for valleys (20 atoms, 19 bands, 208 irreducible k-points): 3 s on 4 vCPUs (AMD EPYC).", "Together these used 8.8 vCPU-hours."]}}